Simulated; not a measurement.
{"material": "amorphous LaAlO₃", "defect": "Ti in place of Al", "method": "These results are calculated by density functional theory, in the hybrid HSE06 unless a key names another functional. The film is modelled by 6 periodic cells, with no surface, which were chosen from 8 for a low energy and a wide gap. First the learned potential PET-MAD-S 1.6 quenched them from the melt at about 60 K/ps, with springs to keep hot anions from pairing. r²SCAN then aged each by keeping whichever of over 100 local disturbances lowered it, and r²SCAN+rVV10 relaxed it to zero stress. Plain r²SCAN then relaxed its atoms once more. Each site is a random Al atom of a cell. The film only relaxes about the defect, and isn't melted or annealed with it, so an impurity that was there during growth may be bonded otherwise. Our plane-wave PAW DFT code relaxed each charge at fixed volume and spin, first in r²SCAN (500 eV) from distorted starts and from the neighbouring charges' structures, and then in HSE06 (450 eV) from the best of those, at the k-point (¼, ¼, ¼), with Γ too for the band edges. Spin–orbit coupling and zero-point motion are left out. Charged cells have Kumagai and Oba's correction, and vertical levels that of Gake et al., both in our own code, with the film's dielectric constants from perturbation theory in r²SCAN, at Γ in one to three of its cells.", "known_error": "In our tests, mostly on vacancies, H and main-group guests in oxides and nitrides, a site's thermodynamic level in HSE06 moved by 0.05 eV in VASP at the same structures (root mean square), by 0.2 in a cell four times as large, and by 0.2 with 60% more starts, which moved a mean of six sites by 0.1. Most hardly moved, and a few by 1 eV or more. Those starts moved HSE06's vertical levels by 0.4 eV, and formation energies in both HSE06 and r²SCAN by 0.2, apart from two sites in Si₃N₄. Where we compared them, HSE06's gaps of such cells lay from about 1.5 eV under measured ones (SiO₂ and AlN) to about 1 over (Nb₂O₅), so whether a level near an edge is in a real film's gap isn't settled.", "check_against_measurements": "In HSE06, eleven vertical levels in amorphous oxides were 0.9 eV from measured absorption, photoemission and detrapping energies (root mean square), which misses our bar of 0.6, though an absorption also has the attraction that these leave out. The error in a change was 1.2 eV, against 2.1 for predicting none. HSE06's thermodynamic levels in two silicate glasses failed against redox potentials in melts: under 80% of pairs were in order, and changes were worse than predicting none. A melt compensates each charge and these cells don't, and the errors follow the defect's charge, by about 1 eV for each unit.", "definitions": "A level is the Fermi level at which two relaxed charges are equal in energy, whatever barrier lies between them. A vertical level keeps the atoms of its first charge, and has no attraction between electron and hole. Each method's edges are its own highest filled and lowest empty levels of the same cell with nothing added. They can be tail states, and they and the film's own traps can lie on the miscoordinated atoms that a fast quench leaves. U is the level at which a charge gains an electron less that at which it loses one. It is given only at sites where every carrier is on or beside the defect, and the spin on the Ti changes in both steps with no bond between anions made or broken, so its mean needn't be the difference of the mean levels. A carrier counts as spread if under about half of it lies in a sphere of 15 atoms' volume. So small a cell can't hold a shallow, hydrogen-like state. A state with no unpaired electron is spin-restricted. Each method has its own state of each charge, which is the lowest that it found, except that one with a spread carrier has to be 0.7 eV lower to count, and one with a carrier trapped elsewhere 0.5 eV. Charges that weren't tried can be lower, as the film itself can trap further carriers. A bond is any contact within 0.45 Å of the covalent radii's sum that no third atom bridges at over 80°. Formation energies have the Fermi level at the method's own valence edge, and exchange atoms with ω-Ti and fcc Al. They leave out what the glass itself gained, where undoing the defect shows a gain. If the Ti held all the change, its formal valence would be the charge plus 3.", "charges_tried": ["+1", "0", "−1"], "sites": 6, "levels": [{"charges": "+1/0", "above_valence_edge_in_hse06_ev": {"mean": 3.51, "standard_deviation": 0.26, "sites": 6}, "below_conduction_edge_in_hse06_ev": {"mean": 1.76, "standard_deviation": 0.26, "sites": 6}, "above_valence_edge_by_site_in_hse06_ev": [3.31, 3.59, 3.49, 3.62, 3.15, 3.9], "above_valence_edge_in_r2scan_ev": {"mean": 2.95, "standard_deviation": 0.23, "sites": 6}}, {"charges": "0/−1", "above_valence_edge_in_hse06_ev": {"mean": 4.74, "standard_deviation": 0.25, "sites": 6}, "below_conduction_edge_in_hse06_ev": {"mean": 0.52, "standard_deviation": 0.26, "sites": 6}, "above_valence_edge_by_site_in_hse06_ev": [4.74, 5.18, 4.4, 4.8, 4.68, 4.67], "above_valence_edge_in_r2scan_ev": {"mean": 3.87, "standard_deviation": 0.17, "sites": 6}}], "vertical_levels": [{"from_charge": "+1", "to_charge": "0", "above_valence_edge_in_hse06_ev": {"mean": 5.07, "standard_deviation": 0.35, "sites": 6}, "below_conduction_edge_in_hse06_ev": {"mean": 0.19, "standard_deviation": 0.33, "sites": 6}, "above_valence_edge_by_site_in_hse06_ev": [5.03, 5.13, 4.99, 5.38, 4.47, 5.45], "notes_on_hse06": ["At 2 of the 6 sites it lies within the conduction band."]}, {"from_charge": "0", "to_charge": "+1", "above_valence_edge_in_hse06_ev": {"mean": 1.94, "standard_deviation": 0.22, "sites": 6}, "below_conduction_edge_in_hse06_ev": {"mean": 3.33, "standard_deviation": 0.25, "sites": 6}, "above_valence_edge_by_site_in_hse06_ev": [1.71, 2.03, 1.87, 1.85, 1.84, 2.33]}, {"from_charge": "0", "to_charge": "−1", "above_valence_edge_in_hse06_ev": {"mean": 5.63, "sites": 1}, "below_conduction_edge_in_hse06_ev": {"mean": -0.31, "sites": 1}, "above_valence_edge_by_site_in_hse06_ev": [null, null, 5.63, null, null, null], "notes_on_hse06": ["At 5 of the 6 sites there is no value, as a carrier lay away from the defect, the orbital nearest the gap wasn't the defect's, the changed state wasn't found on it, or a calculation failed. The mean leaves such sites out.", "At 1 of the 6 sites it lies within the conduction band."]}, {"from_charge": "−1", "to_charge": "0", "above_valence_edge_in_hse06_ev": {"mean": 3.44, "standard_deviation": 0.2, "sites": 6}, "below_conduction_edge_in_hse06_ev": {"mean": 1.83, "standard_deviation": 0.22, "sites": 6}, "above_valence_edge_by_site_in_hse06_ev": [3.4, 3.63, 3.11, 3.52, 3.33, 3.64]}], "u_by_charge_in_hse06_ev": {"0": {"mean": 1.23, "standard_deviation": 0.34, "sites": 6}}, "states_in_hse06": [{"charge": "+1", "sites_where_it_is_the_lowest_of_the_charges_tried_somewhere_in_the_gap": 6, "sites_by_unpaired_electrons": {"0": 6}, "bonds_of_the_added_Ti": {"O": {"mean_number": 4.7, "mean_length_angstrom": 1.88}}, "formation_energy_in_r2scan_ev": {"mean": -2.11, "standard_deviation": 0.4, "sites": 6}}, {"charge": "0", "sites_by_where_its_carriers_lie": {"on or beside the defect": 6}, "sites_where_it_is_the_lowest_of_the_charges_tried_somewhere_in_the_gap": 6, "sites_by_unpaired_electrons": {"1": 6}, "sites_by_element_with_most_spin": {"Ti": 6}, "spin_on_the_added_Ti_where_the_state_has_unpaired_electrons": {"mean": 0.84, "standard_deviation": 0.04, "sites": 6}, "bonds_of_the_added_Ti": {"O": {"mean_number": 4.5, "mean_length_angstrom": 1.96}}, "formation_energy_in_r2scan_ev": {"mean": 0.84, "standard_deviation": 0.35, "sites": 6}}, {"charge": "−1", "sites_by_where_its_carriers_lie": {"on or beside the defect": 6}, "sites_where_it_is_the_lowest_of_the_charges_tried_somewhere_in_the_gap": 6, "sites_by_unpaired_electrons": {"0": 3, "2": 3}, "sites_by_element_with_most_spin": {"Ti": 3}, "spin_on_the_added_Ti_where_the_state_has_unpaired_electrons": {"mean": 1.52, "standard_deviation": 0.04, "sites": 3}, "bonds_of_the_added_Ti": {"O": {"mean_number": 4.5, "mean_length_angstrom": 2.04}}, "formation_energy_in_r2scan_ev": {"mean": 4.72, "standard_deviation": 0.49, "sites": 6}}], "film": {"cells": 6, "atoms_in_a_cell": {"Al": 21, "La": 21, "O": 63}, "atoms_of_all_its_cells_by_number_of_bonds_in_r2scan": {"Al": {"4": 109, "5": 17}, "La": {"5": 3, "6": 33, "7": 62, "8": 23, "9": 5}, "O": {"3": 127, "4": 239, "5": 12}}, "density_in_r2scan_rvv10_g_per_cm3": 4.96, "static_dielectric_constant_in_r2scan": 16.1, "electronic_dielectric_constant_in_r2scan": 3.51, "gap_in_hse06_ev": 5.27, "gap_in_r2scan_ev": 4.18, "cells_found_to_trap_one_hole_stably_with_nothing_added_in_hse06": "6 of 6", "level_of_that_hole_above_valence_edge_in_hse06_ev": {"mean": 0.91, "standard_deviation": 0.12, "sites": 6}, "cells_found_to_trap_one_electron_stably_with_nothing_added_in_hse06": "6 of 6", "level_of_that_electron_above_valence_edge_in_hse06_ev": {"mean": 4.81, "standard_deviation": 0.15, "sites": 6}}, "run_times": ["a batch of r²SCAN relaxations in our DFT code, 79 runs (105 atoms): 17 to 899 s each on 16 vCPUs (AMD EPYC, Intel Xeon).", "a batch of r²SCAN single points in our DFT code, 6 runs (105 atoms): 11 to 14 s each on 16 vCPUs (AMD EPYC).", "a batch of HSE06 relaxations in our DFT code, 31 runs (105 atoms): 92 to 1,347 s each on 16 vCPUs (AMD EPYC).", "a batch of HSE06 single points in our DFT code, 12 runs (105 atoms): 31 to 1,131 s each on 16 vCPUs (AMD EPYC)."]}